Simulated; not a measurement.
{"formula": "LiNO3", "space_group": "R-3c", "property": "Seebeck coefficient against doping and temperature", "of": {"carriers": "holes"}, "method": {"name": "Boltzmann equation at a constant relaxation time, on HSE06's bands with spin–orbit coupling, as our own script fitted them to its levels and r²SCAN's", "program": "The DFT code and BoltzTraP2 26.3.1", "known_error": "In our only tests with gaps over 1 eV in r²SCAN, on three oxides and TiCoSb, whose gaps reach 2.2 eV, it fell short of all 14 measured coefficients, typically by a third."}, "notes": ["BoltzTraP2 interpolated the bands from 201 k-points that symmetry leaves distinct, and misses further points near the edges by about 1 meV.", "Each mass is that of one parabolic band with as many holes and the same conductivity or Seebeck coefficient.", "The values without an axis are for grains of all orientations side by side.", "While one sign of carrier conducts, the coefficient depends on how the relaxation time changes with energy, and not on its length. The second set of values has scattering in proportion to the density of states, which in doped crystals missed measurements by more, nearly always falling short, and sometimes had the wrong sign.", "Doping only moves the Fermi level in the static crystal's bands, which is crude at 10²¹ per cm³. Phonon drag and polarons are left out, and whether the crystal can be so doped or so heated isn't calculated.", "The remaining notes are on the crystal's structure and ground state.", "The gap in r²SCAN is typically 20 to 30% too narrow, by our tests."], "caution": "Some of these results are doubtful; see the notes after them.", "structure": {"cell": {"a": 4.676, "c": 14.959}, "sites": [["Li", "6b", 0, 0, 0], ["N", "6a", 0, 0, 0.25], ["O", "18e", 0.2675, 0, 0.25]], "relaxed_in": "r²SCAN", "starting_structure": "a calculated one from the Materials Project"}, "values": {"net_doping_per_cm3": [1e+18, 1e+19, 1e+20, 1e+21], "seebeck_coefficient_microvolt_per_K": {"300 K": [852, 653, 455, 256], "600 K": [894, 695, 497, 297], "900 K": [912, 714, 515, 316]}, "seebeck_coefficient_with_scattering_by_density_of_states_microvolt_per_K": {"300 K": [856, 657, 459, 262], "600 K": [910, 712, 513, 315], "900 K": [938, 740, 541, 342]}, "seebeck_coefficient_by_axis_microvolt_per_K": {"a": {"300 K": [852, 654, 455, 256], "600 K": [894, 696, 497, 298], "900 K": [913, 715, 516, 317]}, "c": {"300 K": [844, 645, 447, 247], "600 K": [875, 676, 478, 278], "900 K": [887, 689, 490, 290]}}, "conductivity_over_relaxation_time_1e18_per_ohm_m_s": {"300 K": [0.0067, 0.067, 0.67, 6.7], "600 K": [0.0063, 0.063, 0.63, 6.2], "900 K": [0.0058, 0.058, 0.58, 5.7]}, "conductivity_over_relaxation_time_by_axis_1e18_per_ohm_m_s": {"a": {"300 K": [0.0097, 0.097, 0.97, 9.6], "600 K": [0.0091, 0.091, 0.9, 9.0], "900 K": [0.0084, 0.084, 0.84, 8.3]}, "c": {"300 K": [0.00079, 0.0079, 0.079, 0.78], "600 K": [0.00066, 0.0066, 0.066, 0.65], "900 K": [0.00055, 0.0055, 0.055, 0.54]}}, "fermi_level_below_the_valence_band_top_eV": {"300 K": [-0.2, -0.14, -0.08, -0.02], "600 K": [-0.44, -0.32, -0.2, -0.08], "900 K": [-0.69, -0.52, -0.34, -0.15]}, "conductivity_mass_in_electron_masses": {"300 K": [4.2, 4.2, 4.2, 4.2], "600 K": [4.5, 4.5, 4.5, 4.5], "900 K": [4.9, 4.9, 4.9, 4.9]}, "seebeck_mass_in_electron_masses": {"300 K": [16, 16, 16, 15], "600 K": [11, 11, 11, 11], "900 K": [8.5, 8.5, 8.5, 8.3]}, "highest_power_factor_over_relaxation_time_1e10_W_per_m_K2_s": {"300 K": 44, "600 K": 55, "900 K": 57}, "doping_at_that_power_factor_per_cm3": {"300 K": 1e+21, "600 K": 1e+21, "900 K": 1e+21}, "seebeck_coefficient_at_that_power_factor_microvolt_per_K": {"300 K": 256, "600 K": 297, "900 K": 316}, "gap_of_these_bands_eV": 5.19}, "ground_state": {"method": "r²SCAN", "program": "dft", "energy_above_hull_meV_per_atom": 0, "magnetic_order": "none"}, "notes_on_the_results": {"notes": ["The bands are r²SCAN's, corrected by a fit to HSE06's own levels at 61 k-points. Near the edges the fit misses a point that is left out of it by about 2 meV, on average.", "The bands have a gap of 5.19 eV, against a gap of 3.67 eV in r²SCAN with spin–orbit coupling.", "Within 0.3 eV of their top, the valence bands have maxima at a point near k = (0.24, 0.36, 0.59) (2 valleys). Here k is in the reciprocal axes of the conventional cell. Valleys with a barrier of under 15 meV between them count as one.", "The highest power factor is sought among the dopings of 10¹⁷ to 10²¹ per cm³ that give the coefficient the carriers' own sign, and leave the Fermi level within 0.5 eV of the gap. At 300, 600 and 900 K it is still rising at one of those limits."]}, "run_times": {"this_property": ["r²SCAN+SOC single point with band energies, 2 runs (10 atoms, 108 k-points): 7 s (bands at 55 k-points) and 13 s (bands at 183 k-points) on 16 vCPUs (AMD EPYC).", "r²SCAN+SOC single point with band energies, 2 runs (10 atoms, 108 k-points): 9 s (bands at 3 k-points) and 9 s (bands at 13 k-points) on 4 vCPUs.", "Gaussian-process model of a hybrid's correction to the bands, 3 runs: 1 s each on 4 vCPUs (Intel Xeon), summing to 3 s.", "HSE06+SOC single point with band energies, 2 runs (10 atoms, 4×4×4 k-mesh, light settings): 54 s (bands at 20 k-points) and 66 s (bands at 28 k-points) on 16 vCPUs (AMD EPYC).", "BoltzTraP2, band interpolation and Boltzmann transport (10 atoms, 6 bands, 201 irreducible k-points): 9 s on 4 vCPUs (Intel Xeon).", "BoltzTraP2, band interpolation and search for valleys (10 atoms, 6 bands, 201 irreducible k-points): 4 s on 4 vCPUs (Intel Xeon).", "Together these used 40 vCPU-minutes."]}}